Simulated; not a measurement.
{"material": "C2/m Nb₂Se(001) on P6/mmm LaZn₅(11-21)", "family": "joints between two conductors", "design": {"substrate": "LaZn5", "film": "Nb2Se", "fit": 1}, "method": "One abrupt interface between two stoichiometric slabs in vacuum, at 0 K, with the film strained to the substrate. Indices are on the axes of each space group's standard setting. Each crystal was relaxed beforehand in r²SCAN+rVV10 in VASP. The learned potential PET-MAD ranked its faces and endings, and with D3 chose the arrangement, and but for magnetic metals and some other magnets set the film's thinning and inner displacements and each slab's far face, which DFT holds as they are. r²SCAN+rVV10 in our DFT code (PAW, 480 eV, dipole correction) relaxed up to 6 Å on each side of the interface, and the same atoms of each slab alone, for up to three pairs of endings. The values are those of the pair with the highest work of separation less the cost of its two cuts, which is the potential's less what the bare slabs gain in DFT.", "check_against_measurements": {"summary": "The works were compared with published values for 30 pairs. The 6 pairs of solid elements, whose values rest on estimated surface energies, were 0.27 J/m² off (root mean square), but the 24 of a metal on a carbide, nitride or boride, mostly measured as liquid drops and then raised by 28% (the median by which the solid metals' calculated surface energies exceed their liquids' measured surface tensions), were 1.3 J/m² too high on average, and their differences hardly beat predicting none (1.15 against 1.26 J/m²). The work functions of 41 faces, nearly all of elements, were 0.31 eV off, and 0.11 eV too low on average. Works between other compounds, and the distance, are unchecked. About a fifth of the library was added after this comparison: most of its magnets, ordered alloys and semimetals, every crystal of over 24 atoms, and those with Pr, Nd or a noble gas.", "properties": {"work of separation": {"bar": "missed, with an error in a change of 1.18 J/m², against a bar of 0.45 and 1.44 for predicting no change", "least_change_taken_as_resolved": "1.45 J/m²"}, "contact potential": {"bar": "missed, with an error in a change of 0.41 eV, against a bar of 0.30 and 0.82 for predicting no change", "least_change_taken_as_resolved": "0.45 eV"}}}, "warnings": ["Nothing tests how far the two crystals would react in time, or whether this interface could be grown. Other faces, endings or oxygen contents can give very different values."], "substrate": {"formula": "LaZn5", "space_group": "P6/mmm", "lattice_lengths_A": [5.41, 5.41, 4.183], "face": "(11-21)", "cells_in_the_ending": 1, "outer_planes_before_relaxing": "Zn, LaZn₄ at 1.1 Å, Zn at 2.3 Å", "on_the_relaxed_bare_face": "each element's outermost atom lies at a depth of 0.0 Å for Zn and 0.7 Å for La", "bare_work_function_eV": 3.91}, "film": {"formula": "Nb2Se", "space_group": "C2/m", "lattice_lengths_A": [13.995, 3.426, 9.312], "face": "(001)", "cells_in_the_ending": 1, "outer_planes_before_relaxing": "NbSe, Se at 0.6 Å, Nb₂ at 2.3 Å, Nb at 2.6 Å", "on_the_relaxed_bare_face": "each element's outermost atom lies at a depth of 0.0 Å for Se and 0.2 Å for Nb", "note": "The lattice lengths are the unstrained crystal's, and the bare levels the strained film's.", "bare_work_function_eV": 3.62}, "fit": "4 cells of Nb₂Se(001) on 2 of LaZn₅(11-21), with [010] along [1-213], in 93.4 Å² and 168 atoms; the film is strained by +1.9% and −4.5% in the plane and +1.5% along its normal", "values": {"work_of_separation_J_per_m2": 1.59, "shortest_distance_across_A": 2.53, "contact_potential_eV": -0.28}, "standard_errors": {"work_of_separation_J_per_m2": 0.02, "contact_potential_eV": 0.09, "shortest_distance_across_A": 0.01}, "definitions": {"work_of_separation_J_per_m2": "The energy to part the interface into two relaxed slabs, with the film still strained.", "shortest_distance_across_A": "The shortest distance between an atom of the substrate and one of the film.", "contact_potential_eV": "The film's work function less the substrate's, on the bare faces that join.", "standard_errors": "Rough allowances for tied endings, a field in a slab, charge in r²SCAN's bands or a semimetal's gap on the k-mesh. They aren't statistical, and leave out the method's own error."}, "search": ["the learned potential PET-MAD, with D3's dispersion, relaxed 32 placings of 2 pairs of endings, and has a work of separation of 1.77 J/m² for this one", "LaZn₅ ends, before relaxing and in one cell of its face, in Zn, LaZn₄ at 1.1 Å, Zn at 2.3 Å", "Nb₂Se ends, before relaxing and in one cell of its face, in NbSe, Se at 0.6 Å, Nb₂ at 2.3 Å, Nb at 2.6 Å"], "other_endings": ["in the same DFT with LaZn₅ ending in LaZn₄, Zn at 1.1 Å, LaZn₄ at 2.3 Å, which ranks 0.03 J/m² behind: contact potential −0.11 eV and work of separation 1.56 J/m², with a bare work function of 3.73 eV for LaZn₅ and Se–Zn nearest across (its joined cell's furthest atom, of Zn, moved 0.52 Å)", "another pair of endings ties with the first, in this ranking or in the potential's alone, so its values could have come first"], "bonding": "shortest distance across 2.53 Å (Se–Zn, the film's atom first); contacts within 1.17 times their covalent radii and 0.7 Å of both atoms' shortest: Se–Zn 3.2 per nm² at 2.53–2.80 Å, Nb–Zn 11.8 per nm² at 2.71–3.31 Å, Se–La 4.3 per nm² at 2.93–3.21 Å", "structure": {"cell_A": [[6.838, 0.0, 0.0], [-0.838, 13.651, 0.0], [0.0, 0.0, 44.8]], "symbols": "La Zn Zn Zn Zn Zn La Zn Zn Zn Zn Zn La Zn Zn Zn Zn Zn La Zn Zn Zn Zn Zn La Zn Zn Zn Zn Zn La Zn Zn Zn Zn Zn La Zn Zn Zn Zn Zn La Zn Zn Zn Zn Zn La Zn Zn Zn Zn Zn La Zn Zn Zn Zn Zn La Zn Zn Zn Zn Zn La Zn Zn Zn Zn Zn Nb Se Se Nb Nb Nb Nb Nb Nb Se Se Nb Nb Se Se Nb Nb Nb Nb Nb Nb Se Se Nb Nb Se Se Nb Nb Nb Nb Nb Nb Se Se Nb Nb Se Se Nb Nb Nb Nb Nb Nb Se Se Nb Nb Se Se Nb Nb Nb Nb Nb Nb Se Se Nb Nb Se Se Nb Nb Nb Nb Nb Nb Se Se Nb Nb Se Se Nb Nb Nb Nb Nb Nb Se Se Nb Nb Se Se Nb Nb Nb Nb Nb Nb Se Se Nb", "substrate_atoms": 72, "positions_from_the_learned_potential_A": [[0.44, 6.01, 7.35], [5.12, 3.65, 7.24], [3.08, 1.48, 7.25], [0.63, 2.51, 7.41], [3.94, 6.04, 7.41], [2.8, 3.8, 8.38], [5.13, 1.6, 9.56], [2.56, 6.11, 9.63], [0.48, 3.89, 9.64], [4.98, 5.01, 9.59], [1.72, 1.54, 9.59], [0.22, 6.22, 10.73], [2.6, 3.99, 11.86], [0.43, 1.75, 11.84], [4.7, 6.29, 11.84], [2.78, 0.6, 11.86], [5.98, 4.01, 11.86], [4.91, 1.82, 12.96], [-0.0, 6.43, 14.09], [4.7, 4.16, 14.09], [2.56, 1.88, 14.09], [0.21, 3.02, 14.09], [3.42, 6.43, 14.09], [2.35, 4.22, 15.22], [4.68, 2.01, 16.29], [2.15, 6.48, 16.38], [0.09, 4.26, 16.41], [4.49, 5.46, 16.28], [1.31, 2.0, 16.35], [-0.24, 6.63, 17.38], [2.02, 4.37, 18.95], [-0.02, 2.16, 18.5], [4.22, 6.69, 18.53], [2.3, 1.01, 18.64], [5.42, 4.48, 18.47], [4.45, 2.4, 19.28], [0.02, 12.83, 7.35], [4.7, 10.48, 7.24], [2.66, 8.31, 7.25], [0.21, 9.33, 7.41], [3.52, 12.86, 7.41], [2.38, 10.62, 8.38], [4.71, 8.43, 9.56], [2.14, 12.93, 9.63], [0.06, 10.71, 9.64], [4.56, 11.83, 9.59], [1.3, 8.37, 9.59], [-0.2, 13.05, 10.73], [2.18, 10.81, 11.86], [0.01, 8.58, 11.84], [4.28, 13.11, 11.84], [2.36, 7.43, 11.86], [5.57, 10.83, 11.86], [4.49, 8.64, 12.96], [-0.42, 13.26, 14.09], [4.28, 10.98, 14.09], [2.14, 8.71, 14.09], [-0.21, 9.84, 14.09], [3.0, 13.26, 14.09], [1.95, 11.05, 15.24], [4.31, 8.87, 16.31], [1.68, 13.37, 16.36], [-0.37, 11.16, 16.34], [4.04, 12.31, 16.37], [0.8, 8.85, 16.33], [-0.64, 13.42, 17.56], [1.7, 11.27, 18.68], [-0.45, 8.75, 18.86], [3.92, 13.56, 18.69], [1.88, 7.88, 18.41], [5.05, 11.16, 18.47], [3.88, 9.1, 19.27], [1.92, 0.42, 37.35], [0.16, 2.37, 37.56], [-0.56, 12.09, 37.15], [1.79, 3.07, 35.47], [0.21, 0.72, 35.27], [1.19, 12.12, 35.09], [0.09, 2.97, 33.11], [1.91, 0.78, 32.93], [-0.52, 12.12, 32.73], [1.83, 3.01, 31.12], [1.14, 12.72, 30.69], [0.21, 1.05, 30.51], [1.92, 0.04, 28.24], [0.16, 2.02, 28.06], [-0.54, 11.73, 27.63], [1.81, 2.63, 26.02], [0.22, 0.32, 25.82], [1.2, 11.77, 25.63], [0.12, 2.57, 23.65], [1.91, 0.39, 23.46], [-0.53, 11.71, 23.31], [1.84, 2.67, 21.66], [1.11, 12.32, 21.33], [0.37, 0.71, 20.81], [-0.21, 7.24, 37.35], [4.87, 9.2, 37.56], [4.98, 5.26, 37.15], [-0.34, 9.9, 35.47], [4.92, 7.54, 35.27], [-0.1, 5.3, 35.09], [4.8, 9.79, 33.11], [-0.22, 7.6, 32.93], [5.03, 5.29, 32.73], [-0.3, 9.84, 31.12], [-0.15, 5.9, 30.69], [4.92, 7.87, 30.51], [-0.2, 6.87, 28.24], [4.86, 8.84, 28.06], [5.01, 4.91, 27.63], [-0.32, 9.45, 26.02], [4.93, 7.14, 25.82], [-0.09, 4.94, 25.63], [4.8, 9.4, 23.67], [-0.19, 7.22, 23.48], [5.07, 4.87, 23.26], [-0.3, 9.53, 21.7], [-0.1, 5.41, 21.1], [5.16, 7.45, 21.16], [5.34, 0.42, 37.35], [3.58, 2.37, 37.56], [2.85, 12.09, 37.15], [5.21, 3.07, 35.47], [3.63, 0.72, 35.27], [4.6, 12.12, 35.09], [3.51, 2.97, 33.11], [5.33, 0.78, 32.93], [2.9, 12.12, 32.73], [5.25, 3.01, 31.12], [4.56, 12.72, 30.69], [3.63, 1.05, 30.51], [5.34, 0.04, 28.24], [3.57, 2.02, 28.06], [2.88, 11.73, 27.63], [5.23, 2.63, 26.02], [3.64, 0.32, 25.82], [4.61, 11.77, 25.64], [3.53, 2.58, 23.67], [5.35, 0.39, 23.46], [2.95, 11.71, 23.29], [5.26, 2.56, 21.71], [4.58, 12.43, 21.22], [3.49, 0.68, 21.14], [3.21, 7.24, 37.35], [1.45, 9.2, 37.56], [1.56, 5.26, 37.15], [3.08, 9.9, 35.47], [1.5, 7.54, 35.27], [3.31, 5.3, 35.09], [1.38, 9.79, 33.11], [3.2, 7.6, 32.93], [1.61, 5.29, 32.73], [3.12, 9.84, 31.12], [3.27, 5.9, 30.69], [1.5, 7.87, 30.51], [3.21, 6.87, 28.24], [1.45, 8.84, 28.06], [1.59, 4.91, 27.63], [3.1, 9.45, 26.02], [1.52, 7.14, 25.82], [3.33, 4.94, 25.63], [1.41, 9.42, 23.67], [3.21, 7.22, 23.49], [1.63, 4.89, 23.28], [3.14, 9.41, 21.66], [3.3, 5.64, 21.3], [1.28, 7.57, 21.03]], "relaxed_positions_A": [[0.44, 6.01, 7.35], [5.12, 3.65, 7.24], [3.08, 1.48, 7.25], [0.63, 2.51, 7.41], [3.94, 6.04, 7.41], [2.8, 3.8, 8.38], [5.13, 1.6, 9.56], [2.56, 6.11, 9.63], [0.48, 3.89, 9.64], [4.98, 5.01, 9.59], [1.72, 1.54, 9.59], [0.22, 6.22, 10.73], [2.6, 3.99, 11.86], [0.43, 1.75, 11.84], [4.7, 6.29, 11.84], [2.78, 0.6, 11.86], [5.98, 4.01, 11.86], [4.91, 1.82, 12.96], [0.0, 6.43, 14.09], [4.7, 4.16, 14.09], [2.56, 1.88, 14.09], [0.21, 3.02, 14.09], [3.42, 6.43, 14.09], [2.34, 4.22, 15.21], [4.69, 2.01, 16.28], [2.18, 6.46, 16.44], [0.1, 4.26, 16.43], [4.51, 5.46, 16.29], [1.3, 2.0, 16.37], [-0.2, 6.6, 17.42], [2.0, 4.34, 19.02], [-0.03, 2.09, 18.56], [4.29, 6.68, 18.6], [2.31, 0.99, 18.65], [5.43, 4.41, 18.49], [4.44, 2.36, 19.33], [0.02, 12.83, 7.35], [4.7, 10.48, 7.24], [2.66, 8.31, 7.25], [0.21, 9.33, 7.41], [3.52, 12.86, 7.41], [2.38, 10.62, 8.38], [4.71, 8.43, 9.56], [2.14, 12.93, 9.63], [0.06, 10.71, 9.64], [4.56, 11.83, 9.59], [1.3, 8.37, 9.59], [-0.2, 13.05, 10.73], [2.18, 10.81, 11.86], [0.01, 8.58, 11.84], [4.28, 13.11, 11.84], [2.36, 7.43, 11.86], [5.57, 10.83, 11.86], [4.49, 8.64, 12.96], [-0.42, 13.26, 14.09], [4.28, 10.98, 14.09], [2.14, 8.71, 14.09], [-0.21, 9.84, 14.09], [3.0, 13.26, 14.09], [1.96, 11.04, 15.27], [4.3, 8.85, 16.32], [1.7, 13.37, 16.37], [-0.37, 11.14, 16.32], [4.05, 12.3, 16.39], [0.83, 8.83, 16.35], [-0.63, 13.39, 17.56], [1.7, 11.26, 18.67], [-0.43, 8.66, 18.92], [3.96, 13.56, 18.79], [1.92, 7.87, 18.5], [5.1, 11.15, 18.5], [3.92, 9.1, 19.32], [1.94, 0.4, 37.42], [0.18, 2.36, 37.62], [-0.54, 12.07, 37.22], [1.81, 3.06, 35.54], [0.23, 0.7, 35.34], [1.21, 12.11, 35.15], [0.11, 2.95, 33.18], [1.93, 0.76, 33.0], [-0.5, 12.1, 32.8], [1.85, 3.0, 31.18], [1.16, 12.71, 30.75], [0.23, 1.03, 30.58], [1.95, 0.03, 28.3], [0.18, 2.0, 28.12], [-0.52, 11.72, 27.7], [1.83, 2.61, 26.08], [0.25, 0.3, 25.88], [1.23, 11.76, 25.7], [0.09, 2.53, 23.72], [1.9, 0.35, 23.56], [-0.54, 11.7, 23.4], [1.82, 2.66, 21.72], [1.1, 12.28, 21.36], [0.41, 0.67, 20.87], [-0.18, 7.23, 37.42], [4.89, 9.19, 37.62], [5.0, 5.25, 37.22], [-0.32, 9.88, 35.54], [4.94, 7.53, 35.34], [-0.08, 5.28, 35.15], [4.82, 9.78, 33.18], [-0.2, 7.59, 33.0], [5.05, 5.28, 32.8], [-0.28, 9.82, 31.18], [-0.13, 5.88, 30.75], [4.94, 7.86, 30.58], [-0.18, 6.85, 28.3], [4.89, 8.83, 28.12], [5.03, 4.89, 27.7], [-0.29, 9.44, 26.08], [4.96, 7.13, 25.88], [-0.06, 4.93, 25.69], [4.8, 9.37, 23.72], [-0.18, 7.17, 23.57], [5.05, 4.85, 23.34], [-0.3, 9.52, 21.75], [-0.13, 5.4, 21.17], [5.14, 7.43, 21.24], [5.36, 0.4, 37.42], [3.6, 2.36, 37.62], [2.88, 12.07, 37.22], [5.23, 3.06, 35.54], [3.65, 0.7, 35.34], [4.63, 12.11, 35.15], [3.53, 2.95, 33.18], [5.35, 0.76, 33.0], [2.92, 12.1, 32.8], [5.27, 3.0, 31.18], [4.58, 12.71, 30.75], [3.65, 1.03, 30.58], [5.37, 0.03, 28.3], [3.6, 2.0, 28.12], [2.9, 11.72, 27.7], [5.25, 2.61, 26.08], [3.67, 0.3, 25.88], [4.65, 11.76, 25.71], [3.49, 2.54, 23.73], [5.35, 0.35, 23.55], [2.94, 11.69, 23.36], [5.24, 2.55, 21.76], [4.57, 12.45, 21.29], [3.45, 0.67, 21.2], [3.23, 7.23, 37.42], [1.47, 9.19, 37.62], [1.59, 5.25, 37.22], [3.1, 9.88, 35.54], [1.52, 7.53, 35.34], [3.34, 5.28, 35.15], [1.4, 9.78, 33.18], [3.22, 7.59, 33.0], [1.63, 5.28, 32.8], [3.14, 9.82, 31.18], [3.29, 5.88, 30.75], [1.52, 7.86, 30.58], [3.24, 6.85, 28.3], [1.47, 8.83, 28.12], [1.61, 4.89, 27.7], [3.13, 9.44, 26.08], [1.54, 7.13, 25.88], [3.36, 4.93, 25.7], [1.39, 9.37, 23.74], [3.22, 7.19, 23.57], [1.62, 4.87, 23.38], [3.15, 9.38, 21.71], [3.28, 5.61, 21.38], [1.27, 7.53, 21.14]], "largest_force_eV_per_A": 0.03}, "run_times": ["structure search with the learned potential PET-MAD and D3 (168 atoms): 353 s on 16 vCPUs (AMD EPYC).", "r²SCAN+rVV10 relaxation of a slab in our DFT code, 5 runs (72 to 168 atoms): 120 to 1,226 s each on 16 vCPUs (AMD EPYC).", "r²SCAN+rVV10 single point of a slab in our DFT code, 2 runs (168 atoms): 311 to 412 s each on 60 vCPUs (Intel Xeon).", "r²SCAN+rVV10 single point of a slab in our DFT code, 3 runs (72 to 96 atoms): 125 to 282 s each on 16 vCPUs (AMD EPYC)."]}